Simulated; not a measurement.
{"formula": "CuSbF7", "space_group": "Imma", "property": "Bader charges", "method": {"name": "r²SCAN+U (U = 3 eV on Cu), with Bader's analysis of the density", "program": "our DFT code", "known_error": "In our tests on over 100 crystals, our DFT code's and VASP's mean charges of an element differed by 0.01 e in the median, and by about 0.3 e at most, in perchlorates, where our DFT code's match a calculation with all the electrons."}, "notes": ["A Bader charge is not an oxidation state: in a salt it's usually smaller, and in an alloy it also counts how the atoms share the space.", "Our own script averages the atoms' charges, and gives any maximum of the density on a bond between two like atoms of a non-metal or metalloid to those atoms.", "The values leave out spin–orbit coupling.", "The remaining notes are on the crystal's structure and ground state.", "In our tests on five chlorides and bromides, the gap in r²SCAN with a U was up to 1.5 eV too narrow. We have tested no fluoride, whose gap may be several eV too narrow.", "r²SCAN+U can choose the wrong magnetic order, or give one to a crystal that really has none."], "values": {"mean_charges_e": {"Cu": 1.51, "Sb": 3.4, "F": -0.7}, "mean_basin_volumes_Å3": {"Cu": 8.9, "Sb": 8.2, "F": 15.5}}, "structure": {"cell": {"a": 7.037, "b": 11.252, "c": 7.114}, "sites": [["Cu", "4c", 0.25, 0.25, 0.25], ["Sb", "4a", 0, 0, 0], ["F", "4e", 0, 0.25, 0.3304], ["F", "8h", 0, 0.0378, 0.7452], ["F", "16j", 0.191, 0.1181, 0.0447]], "relaxed_in": "r²SCAN+U (U = 3 eV on Cu)", "starting_structure": "a guess, made by putting other elements into another crystal's structure, and relaxing or resizing it with learned potentials"}, "ground_state": {"method": "r²SCAN+U", "program": "our DFT code", "energy_above_hull_meV_per_atom": 0, "magnetic_order": "antiferromagnetic"}, "notes_on_the_results": {"notes": ["The basins leave out 11% of the cell, where the density is under 0.001 electrons per bohr³."]}, "run_times": {"this_property": ["Our DFT code, r²SCAN+U single point with Bader charges (18 atoms, 128 k-points, spin-polarised): 32 s on 16 vCPUs (AMD EPYC)."]}}